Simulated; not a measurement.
{"formula": "CuAuIn2S4", "space_group": "Fmm2", "property": "phonon spectrum", "method": {"name": "harmonic phonons by finite displacements in r²SCAN", "program": "The DFT code for the forces and phonopy 4.13 for the dynamical matrices, with our own scripts for the force constants, their interpolation and the sums", "known_error": "In our tests of r²SCAN on insulators without moments, the highest optical frequency at Γ, without any longitudinal shift, was typically 1.3% from the measured one (91 crystals) and the entropy at 298 K 1.2% (62), with nine in ten within about 6 and 4%, but one soft polar mode was 30% too low. Those tests had phonopy's usual interpolation, and not this one, which hasn't been tested against measurement. It's least sure for the softest sound waves, which it can make too stiff or too soft, and so for the displacements, above all in layers, chains or molecules."}, "notes": ["The force constants are from frozen waves at 5 distinct wavevectors, on a superlattice that is at least 11 Å across.", "The LO–TO splitting is from Born charges and ε∞ found by perturbation theory with r²SCAN.", "The sums over the modes are given whether or not the crystal survives to each temperature, and leave out anharmonicity and thermal expansion.", "An instability between the calculated wavevectors could be missed, as could a weak one to a uniform strain.", "The Debye temperature is that of a Debye spectrum with the same mean frequency, and can lie far from the usual one, which rests on the sound waves.", "Wavevectors q are in the reciprocal axes of the conventional cell.", "The values leave out spin–orbit coupling.", "The remaining notes are on the crystal's structure and ground state.", "r²SCAN puts Cu's and Ag's filled d levels too high, so such a compound's gap is typically 0.6 to 1.1 eV too narrow, and can close."], "structure": {"cell": {"a": 7.994, "b": 7.987, "c": 11.441}, "sites": [["Cu", "4a", 0, 0, 0], ["Au", "4a", 0, 0, 0.4008], ["In", "8b", 0.25, 0.25, 0.2263], ["S", "8c", 0, 0.2469, 0.0972], ["S", "8d", 0.2151, 0, 0.8612]], "relaxed_in": "r²SCAN", "starting_structure": "a calculated one from the Alexandria database"}, "values": {"has_imaginary_modes": false, "highest_frequency_cm-1": 356, "optical_frequencies_at_gamma_cm-1": [46, 55, 56, 70, 73, 80, 105, 113, 123, 221, 229, 264, 273, 273, 281, 286, 300, 305, 320, 326, 352], "frequencies_at_zone_boundary_cm-1": {"q = (1, 0, 0)": [33, 35, 35, 44, 48, 58, 70, 73, 88, 103, 118, 141, 218, 232, 258, 265, 270, 286, 290, 303, 307, 318, 332, 352], "q = (0, 0, 1)": [36, 37, 46, 47, 60, 61, 68, 73, 90, 108, 108, 127, 221, 224, 265, 272, 273, 283, 297, 299, 314, 320, 322, 356], "q = (0, 1, 0)": [38, 38, 44, 46, 46, 48, 68, 80, 86, 104, 118, 129, 216, 234, 253, 269, 278, 281, 294, 297, 320, 320, 321, 356], "q = (1/2, 1/2, 1/2)": [39, 41, 48, 58, 69, 75, 80, 83, 93, 97, 110, 118, 221, 224, 264, 268, 276, 288, 293, 297, 317, 325, 331, 352]}, "dispersion_cm-1": {"(ζ, 0, 0)": {"ζ = 0": [0, 0, 0, 50, 55, 56, 70, 73, 81, 105, 113, 124, 221, 229, 264, 273, 273, 281, 300, 305, 320, 323, 329, 352], "ζ = 1/4*": [15, 22, 45, 52, 54, 63, 70, 76, 81, 100, 111, 128, 220, 228, 263, 269, 275, 284, 298, 300, 320, 324, 332, 351], "ζ = 1/2*": [29, 40, 44, 53, 65, 68, 77, 79, 88, 89, 108, 134, 218, 229, 261, 268, 273, 291, 292, 298, 314, 324, 335, 350], "ζ = 3/4*": [38, 40, 44, 52, 54, 62, 63, 78, 87, 102, 113, 138, 218, 230, 259, 267, 270, 286, 294, 303, 305, 321, 334, 351], "ζ = 1": [33, 35, 35, 44, 48, 58, 70, 73, 88, 103, 118, 141, 218, 232, 258, 265, 270, 286, 290, 303, 307, 318, 332, 352]}, "(0, ζ, 0)": {"ζ = 0": [0, 0, 0, 46, 55, 57, 70, 80, 81, 108, 113, 123, 227, 229, 273, 273, 281, 286, 292, 300, 310, 320, 326, 352], "ζ = 1/4*": [15, 23, 33, 47, 56, 61, 67, 81, 84, 109, 113, 119, 226, 228, 269, 272, 281, 289, 290, 298, 313, 320, 326, 353], "ζ = 1/2*": [26, 38, 44, 48, 60, 61, 75, 75, 89, 110, 112, 115, 222, 231, 262, 273, 277, 286, 292, 297, 317, 321, 326, 355], "ζ = 3/4*": [33, 43, 45, 45, 52, 57, 68, 77, 89, 105, 116, 124, 218, 233, 256, 271, 276, 282, 294, 296, 319, 321, 323, 356], "ζ = 1": [38, 38, 44, 46, 46, 48, 68, 80, 86, 104, 118, 129, 216, 234, 253, 269, 278, 281, 294, 297, 320, 320, 321, 356]}, "(0, 0, ζ)": {"ζ = 0": [0, 0, 0, 46, 55, 56, 70, 73, 80, 105, 116, 123, 221, 233, 264, 273, 281, 286, 290, 305, 308, 320, 326, 352], "ζ = 1/4*": [14, 14, 25, 47, 56, 57, 69, 73, 79, 105, 115, 124, 222, 232, 265, 272, 281, 286, 289, 304, 311, 319, 325, 353], "ζ = 1/2*": [25, 26, 40, 47, 57, 65, 67, 72, 76, 106, 113, 125, 223, 228, 267, 269, 280, 282, 293, 301, 316, 317, 324, 354], "ζ = 3/4*": [33, 34, 45, 47, 59, 61, 70, 74, 82, 107, 111, 127, 223, 224, 266, 270, 274, 282, 297, 298, 315, 319, 323, 356], "ζ = 1": [36, 37, 46, 47, 60, 61, 68, 73, 90, 108, 108, 127, 221, 224, 265, 272, 273, 283, 297, 299, 314, 320, 322, 356]}}, "density_of_states": {"bin_width_cm-1": 20, "percent_of_modes": [0, 5, 13, 13, 6, 8, 3, 0, 0, 0, 2, 6, 1, 11, 12, 6, 8, 4]}, "mean_frequency_cm-1": 180, "mean_frequency_by_element_cm-1": {"Cu": 109, "Au": 66, "In": 117, "S": 258}, "debye_temperature_of_the_mean_frequency_K": 346, "widest_gap_cm-1": 75, "branch_groups": [{"branches": 12, "range_cm-1": [0, 141], "kinetic_energy_percent": {"In": 41, "Au": 24, "Cu": 21, "S": 15}}, {"branches": 2, "range_cm-1": [216, 234], "kinetic_energy_percent": {"S": 73, "Cu": 16, "In": 11}}, {"branches": 9, "range_cm-1": [253, 335], "kinetic_energy_percent": {"S": 87, "In": 10}}, {"branches": 1, "range_cm-1": [350, 356], "kinetic_energy_percent": {"S": 93}}], "zero_point_energy_meV_per_atom": 33.5, "vibrational_free_energy_meV_per_atom": {"50 K": 32, "100 K": 27, "200 K": 5, "298 K": -28, "600 K": -169, "1000 K": -416}, "vibrational_entropy_J_per_K_mol_atoms": {"50 K": 6.5, "100 K": 14.6, "200 K": 27.2, "298 K": 36.0, "600 K": 52.7, "1000 K": 65.3}, "isochoric_heat_capacity_J_per_K_mol_atoms": {"50 K": 9.0, "100 K": 14.9, "200 K": 21.0, "298 K": 23.0, "600 K": 24.4, "1000 K": 24.8}, "isochoric_specific_heat_at_298_K_J_per_g_K": 0.297, "mean_on_site_force_constant_N_per_m": {"Cu": 60, "Au": 102, "In": 139, "S": 139}, "rms_displacement_along_one_axis_at_298_K_Å": {"Cu": 0.142, "Au": 0.136, "In": 0.116, "S": 0.113}, "rms_displacement_along_one_axis_at_0_K_Å": {"Cu": 0.056, "Au": 0.042, "In": 0.043, "S": 0.053}, "rms_displacement_by_axis_at_298_K_Å": {"Cu": {"a": 0.15, "b": 0.138, "c": 0.139}, "Au": {"a": 0.115, "b": 0.146, "c": 0.144}, "In": {"a": 0.115, "b": 0.116, "c": 0.118}, "S": {"a": 0.111, "b": 0.12, "c": 0.108}}}, "ground_state": {"method": "r²SCAN", "program": "dft", "energy_above_hull_meV_per_atom": 51, "magnetic_order": "none"}, "notes_on_the_results": {"notes": ["For the interpolation, each force constant, apart from the dipoles' part, which is summed by Ewald's method, is shared among its pair's periodic images, with weights that fall as the seventh power of their distance, and the shares are then adjusted to meet Born and Huang's conditions of rotational invariance and zero stress. That leaves the modes at the superlattice's own wavevectors as they were calculated.", "The optical frequencies at Γ are without the shift of the longitudinal modes, which takes none above the highest.", "The zone's boundary is listed only where a wave doubles the cell. The softest mode there has 81% of its kinetic energy on In and 19% on S, and moves the atoms mostly along a. In moves furthest.", "The dispersion's lines are in the reciprocal axes of the conventional cell, and run from Γ up to the wave that doubles the primitive cell. A point with * is interpolated, which is least sure for the lowest branches, and can make a real mode imaginary, or an imaginary one real. At ζ = 0 the longitudinal modes have their shift for that direction."]}, "run_times": {"this_property": ["r²SCAN single point (8 atoms, 288 k-points): 25 s on 4 vCPUs (AMD EPYC).", "r²SCAN single point, 64 runs: from 12 s (8 atoms, 288 k-points) to 31 s (16 atoms, 144 k-points) on 16 vCPUs (AMD EPYC), summing to 25 min.", "r²SCAN DFPT permittivity and Born charges with their ground state (8 atoms, 128 k-points, 432-point k-mesh for the density and further k-points of its own for the field's response): 74 s on 16 vCPUs (AMD EPYC).", "phonopy, phonon spectrum and thermal properties from given force constants (8 atoms): 3 s on 4 vCPUs (AMD EPYC).", "phonopy, phonon spectrum and thermal properties from given force constants (8 atoms): 9 s on 1 vCPU (Intel Xeon).", "phonopy, phonon density of states from given force constants (8 atoms): 3 s on 1 vCPU (Intel Xeon).", "phonopy, phonon dispersion from given force constants (8 atoms): 1 s on 1 vCPU (Intel Xeon).", "Together these used 7.1 vCPU-hours."]}}